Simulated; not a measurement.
{"formula": "Ag3SiF7", "space_group": "Cm", "property": "point defect", "of": {"defect": "F vacancy", "site_is_one_of": [["F", "2a", -0.0767, 0, 0.5881], ["F", "2a", 0.3993, 0, 0.1877], ["F", "2a", 0.6093, 0, 0.7573], ["F", "4b", 0.168, 0.3337, 0.1284], ["F", "4b", 0.3427, 0.1677, 0.8193]]}, "method": {"name": "r²SCAN supercell at one k-point, searched from several starting structures in PBEsol, corrected for its size, and set against HSE06's band edges", "program": "VASP 6.6.1, with our DFT code for the band edges and the permittivity, and pydefect 0.10.1 for the correction", "known_error": "Seven anion vacancies' levels were 0.6 eV from measured ones on average; formation energies were 0.5 eV off for Schottky and Frenkel pairs, nearly all in halides, and a like calculation of neutral oxygen vacancies was 0.8 eV off."}, "notes": ["The remaining notes are on the crystal's structure and ground state.", "r²SCAN puts Cu's and Ag's filled d levels too high, so such a compound's gap is typically 1 to 2 eV too narrow, and can close."], "caution": "Some of these results are doubtful; see the notes after them.", "values": {"stable_charges": null, "transition_levels": null, "formation_energy_with_fermi_level_at_valence_band_top_eV": null, "formation_energy_with_fermi_level_in_mid_gap_eV": null}, "structure": {"cell": {"a": 7.152, "b": 7.198, "c": 5.945, "beta": 111.52}, "sites": [["Ag", "2a", 0, 0, 0], ["Ag", "4b", 0.0599, 0.2254, 0.4437], ["Si", "2a", 0.5027, 0, 0.9668], ["F", "2a", -0.0767, 0, 0.5881], ["F", "2a", 0.3993, 0, 0.1877], ["F", "2a", 0.6093, 0, 0.7573], ["F", "4b", 0.168, 0.3337, 0.1284], ["F", "4b", 0.3427, 0.1677, 0.8193]], "relaxed_in": "r²SCAN", "starting_structure": "a calculated one from the Alexandria database"}, "ground_state": {"method": "r²SCAN", "program": "our DFT code", "energy_above_hull_meV_per_atom": 26, "magnetic_order": "none"}, "notes_on_the_results": {"notes": ["Charges from +1 to −1 were calculated, in a supercell of 88 atoms whose images lie 10.3 Å apart. There, at one mean-value k-point, away from Γ, VASP relaxed seven defect structures with PBEsol, and then, with r²SCAN, the best at each charge that the defect held. A relaxation stops, often at its first step in the second functional, once it is predicted to gain under 4 meV more in the first or 8 meV in the second, and that gain is counted. One that runs out of steps may have up to 50 meV left. The size correction (after Kumagai and Oba) uses a static permittivity of 7.3 to 11.2 by axis. Of the five sites that F has, only three were calculated.", "The band edges are HSE06's, by our DFT code, 3.1 eV apart. Aligned by the mean electrostatic potential, HSE06's valence-band top lies 0.99 eV below r²SCAN's, and its conduction-band bottom 0.45 eV above r²SCAN's, whose gap is 1.62 eV with the supercell's settings. Unless it is said below, a deep level stays put while those edges move, so its depth changes by that edge's shift.", "The defect's levels aren't settled, since at a charge of +1, 0 and −1 the whole cell rearranged. Started from the same rearrangement, the perfect supercell gains nothing that matters in PBEsol, so the rearrangement is the defect's own, and reaches too far for this cell.", "These further numbers aren't settled. States at a charge of +1, 0 and −1 aren't counted, since the whole cell rearranged. If they are counted, then by r²SCAN's own states, at +1, 0 and −1, (+1/−1) lies 0.79 eV below the conduction-band bottom, and the uncounted state at a charge of 0 misses being stable by 0.10 eV. The formation energy in mid-gap is then 0.25 eV, under the conditions of growth that favour the defect most.", "The remaining notes are on the crystal's structure and ground state.", "The crystal's relaxation moved far from the starting structure."]}, "run_times": {"this_property": ["Our DFT code, r²SCAN single point (11 atoms, 75 k-points): 8 s on 4 vCPUs (AMD EPYC).", "Our DFT code, HSE06 single point with band energies (11 atoms, 75 k-points, bands at 2 k-points): 78 s on 16 vCPUs (AMD EPYC).", "Our DFT code, r²SCAN single point with band energies (11 atoms, 144 k-points, bands at 4 k-points): 16 s on 4 vCPUs (AMD EPYC).", "Our DFT code, r²SCAN DFPT Γ-point phonons, permittivity and Born charges with their ground state (11 atoms, 96 k-points, further k-points of its own for the field's response): 48 s on 16 vCPUs (AMD EPYC).", "pydefect, finite-size charge corrections, 5 runs: 2 to 3 s each on 4 vCPUs, summing to 11 s.", "Its runs, timed or not, include those on the perfect crystal, and any on an element, but not those behind its hull of competing phases."]}}